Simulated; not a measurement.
{"subject": "Diffusion of Ni in place of Al, with one Al vacancy, along the (112)[1-10] symmetric tilt boundary of CuAl2 (θ phase)", "series": ["Vacancies, alone or with a guest, diffusing along the (112)[1-10] symmetric tilt boundary of CuAl2 (θ phase), in which the moving element changes", "Diffusion of Ni in place of Al, with one Al vacancy, along grain boundaries of CuAl2 (θ phase), in which the boundary changes"], "method": "Plane-wave PAW r²SCAN, at a cutoff of 480 eV, with no spin–orbit coupling, zero-point energy, tunnelling or entropy. The periodic cell has 138 sites and one defect, 9.8 Å from its images. Its size is fixed, as are the atoms at its second boundary, 12.1 Å away. The perfect crystal's cell has 96 sites, and meshes that are about as dense. A learned potential proposed the defect's forms and the hops between them, some of several atoms at once, within about 4.5 Å of the boundary. An optimiser of ours then relaxed on r²SCAN's forces the forms that might be lowest, and the forms and saddles of the lowest routes, aiming at 0.03 eV/Å, on 6 k-points and with a Gaussian smearing of 0.25 eV. It passed by those of the host's hops that the potential, corrected by the case's DFT results, put about 0.3 eV or more under their route's top. For some lesser hop it found only a path that stays under the route's top, and no saddle. Hops in which atoms pass from site to site in a ring round the cell, or that take an antisite about half its width from the rest of the defect, were left out. Each relaxed hop was traced from end to end, in steps that move no atom by more than about 1 Å, so a short one may have no points but its ends and its top. No frequencies were calculated. Each energy is a single point on 31 k-points, with a search for lower electronic states, extrapolated from a smearing of 0.15 eV. There the program solves a few k-points and interpolates to the rest, and the search's trials take a coarser mesh. The other methods are such single points on r²SCAN's deciding structures, on 31 k-points, scaled to their own volume of CuAl2: PBEsol (360 eV, lengths × 1.0011) and RPBE (360 eV, lengths × 1.0199). Lengths, charges and moments are r²SCAN's. A route is a chain of hops that carries Ni on without end, at least partly along the named direction, and its migration barrier is its highest point over that defect's lowest form. A guest and its vacancy or extra atom travel together, within about half the cell's width, so routes on which they part are left out. Of the host's atoms only Al was sent from site to site, so forms and routes with antisites weren't sought, though any that turned up count. They could raise or lower the barrier. Each migration barrier counts from the lowest state in its own cell, so where the boundary binds the mover it can have a higher one than the crystal and still carry more.", "known_errors": "In random cases without a gap, a second search, twice as hard and on another potential, changed the easiest direction's value by 0.03 eV on average (2% of the mean value), and by over 0.1 eV in 4 of 32, and the other direction's by 0.02 eV on average (1% of the mean value), and by over 0.1 eV in 3 of 32. In tests, mostly of metals' grain boundaries, a new search in a cell of about twice the area changed the easiest direction's value by 0.15 eV on average (8% of the mean value), and by over 0.1 eV in 7 of 12, and the other direction's by 0.13 eV on average (6% of the mean value), and by over 0.1 eV in 3 of 11. One ordered boundary or interface at 0 K isn't a real one, which is more disordered and has many routes. ", "lab_check": "Too few measurements could be compared to pass or fail our migration barriers in conducting compounds. The mean error of r²SCAN was 1.56 eV for 3 loosely measured activation energies of guests in films of TiN (205% of their size, with all of ours too high). Such measurements disagree widely, and a film may have open gaps between its grains.", "clean_boundary": {"method": "r²SCAN", "crystal": "θ phase", "disorientation_deg": 59.03, "energy_J_m2": 0.232, "excess_volume_A": 0.06, "roomiest_hole_radius_A": 2.33, "roomiest_hole_radius_in_the_bulk_A": 1.85, "repeat_in_coincidence_cells": 2, "found_by": "A search of 14,672 trials on interatomic potentials, ranked by the learned PET-MAD, varied the grains' slide, the boundary's number of atoms and its repeat, at the crystal's composition. r²SCAN relaxed the lowest candidates, and this is the lowest of those that ended soundly, or the simplest that ties with it."}, "doubts": ["At the boundary a lone Al vacancy's lowest form has antisites in r²SCAN. Those weren't sought systematically beside the guest, so the pair may be only metastable, and its values don't compare with that vacancy's.", "Some of these results are doubtful; see the notes after them."], "at_the_boundary": [{"defect": "Ni in place of Al, with one Al vacancy", "searched": {"PET-MAD": {"starts": 732, "forms": 573, "paths": 671}, "r²SCAN": {"forms": 41, "paths": 28, "further_tops_looked_at": 8}}, "forms": [{"form": "A", "Ni": {"height_A": 0.33, "neighbours_A": {"Al": [2.35, 2.38, 2.39, 2.43, 2.45, 2.65, 2.89], "Cu": [2.56, 2.65, 2.73]}, "next_atom_beyond_those_A": 3.25, "Voronoi_volume_A3": 12.6, "from_the_nearest_Al_site_A": 2.03, "moment_muB": 0.0}, "antisites": ["Cu on Al, 2.5 Å from the empty site"], "atoms_between_sites": ["Al", "Al", "Al", "Cu", "Ni"], "element_of_the_empty_site": "Cu", "emptiest_Al_site_before_it_was_emptied": {"height_A": 0.2, "neighbours_A": {"Cu": [2.45, 2.46, 2.54], "Al": [2.72, 2.76, 2.81, 2.84, 2.84, 2.87, 2.9, 3.06]}, "next_atom_beyond_those_A": 3.19, "Voronoi_volume_A3": 14.9}, "nearest_atom_to_that_site_now_A": 0.21, "Ni_to_that_A": 4.13, "host_atoms_well_off_their_sites": 3, "over_the_lowest_form_eV": {"r²SCAN": 0.0}}, {"form": "B", "Ni": {"height_A": 0.38, "neighbours_A": {"Al": [2.42, 2.44, 2.46, 2.5, 2.52, 2.71, 2.71, 2.85], "Cu": [2.61, 2.68, 2.81]}, "next_atom_beyond_those_A": 3.85, "Voronoi_volume_A3": 12.9, "from_the_nearest_Al_site_A": 1.95, "moment_muB": 0.0}, "antisites": ["Cu on Al, 2.5 Å from the empty site"], "atoms_between_sites": ["Al", "Al", "Cu", "Ni"], "element_of_the_empty_site": "Cu", "emptiest_Al_site_before_it_was_emptied": {"height_A": 0.22, "neighbours_A": {"Cu": [2.43, 2.46, 2.49], "Al": [2.66, 2.68, 2.82, 2.92, 2.94, 2.96, 2.99, 3.01, 3.06]}, "next_atom_beyond_those_A": 3.76, "Voronoi_volume_A3": 14.9}, "nearest_atom_to_that_site_now_A": 0.32, "Ni_to_that_A": 3.84, "host_atoms_well_off_their_sites": 3, "over_the_lowest_form_eV": {"r²SCAN": 0.08}}, {"form": "C", "Ni": {"height_A": 0.34, "neighbours_A": {"Al": [2.37, 2.38, 2.44, 2.46, 2.47, 2.68], "Cu": [2.51, 2.56, 2.62]}, "next_atom_beyond_those_A": 3.19, "Voronoi_volume_A3": 12.7, "from_the_nearest_Al_site_A": 1.37, "moment_muB": 0.0}, "emptiest_Al_site_before_it_was_emptied": {"height_A": 0.68, "neighbours_A": {"Cu": [2.44, 2.46, 2.56, 2.62, 2.66], "Al": [2.67, 2.74, 2.75, 2.76, 2.82, 3.07]}, "next_atom_beyond_those_A": 3.5, "Voronoi_volume_A3": 14.5}, "nearest_atom_to_that_site_now_A": 1.59, "Ni_to_that_A": 4.25, "host_atoms_well_off_their_sites": 1, "over_the_lowest_form_eV": {"r²SCAN": 0.6}}, {"form": "D", "Ni": {"height_A": 1.94, "neighbours_A": {"Al": [2.38, 2.38, 2.4, 2.42, 2.44], "Cu": [2.5, 2.5, 2.53]}, "next_atom_beyond_those_A": 3.59, "Voronoi_volume_A3": 13.5, "from_the_nearest_Al_site_A": 0.87, "moment_muB": 0.0}, "emptiest_Al_site_before_it_was_emptied": {"height_A": 0.68, "neighbours_A": {"Cu": [2.45, 2.5, 2.52, 2.56, 2.61, 2.77], "Al": [2.66, 2.7, 2.76, 2.84, 2.9, 3.08]}, "next_atom_beyond_those_A": 3.63, "Voronoi_volume_A3": 13.7}, "nearest_atom_to_that_site_now_A": 2.3, "Ni_to_that_A": 4.09, "host_atoms_well_off_their_sites": 2, "over_the_lowest_form_eV": {"r²SCAN": 1.02}}], "main_hops": [{"hop": 1, "between_forms": ["one that isn't listed", "one that isn't listed"], "atoms_that_move_A": [["Cu", 2.18]], "Cu_at_the_top": {"height_A": 0.7, "neighbours_A": {"Al": [2.42, 2.46, 2.6, 2.7], "Cu": [2.45], "Ni": [2.48]}, "next_atom_beyond_those_A": 3.06, "Voronoi_volume_A3": 16.2, "moment_muB": 0.0}, "top_over_the_lowest_form_eV": {"r²SCAN": 1.57}}, {"hop": 2, "between_forms": ["one that isn't listed", "one that isn't listed"], "atoms_that_move_A": [["Ni", 2.5], ["Al", 1.94]], "Ni_at_the_top": {"height_A": 0.69, "neighbours_A": {"Al": [2.38, 2.42, 2.45, 2.51, 2.52], "Cu": [2.49, 2.73]}, "next_atom_beyond_those_A": 3.11, "Voronoi_volume_A3": 15.2, "moment_muB": 0.0}, "top_over_the_lowest_form_eV": {"r²SCAN": 1.62}}, {"hop": 3, "between_forms": ["D", "C"], "atoms_that_move_A": [["Al", 2.77], ["Ni", 2.16], ["Al", 1.75]], "Ni_at_the_top": {"height_A": 1.08, "neighbours_A": {"Al": [2.29, 2.41, 2.48, 2.51, 2.62, 2.63], "Cu": [2.57, 2.88]}, "next_atom_beyond_those_A": 3.16, "Voronoi_volume_A3": 14.6, "moment_muB": 0.0}, "top_over_its_two_ends_eV": {"r²SCAN": [0.61, 1.02]}, "top_over_the_lowest_form_eV": {"r²SCAN": 1.62}}], "lowest_route_along_[1-10]": {"highest_hop": 3, "migration_barrier_eV": {"r²SCAN": 1.62, "PBEsol": 1.58, "RPBE": 1.42}}, "lowest_route_along_[11-1]": {"highest_hop": 3, "migration_barrier_eV": {"r²SCAN": 1.62, "PBEsol": 1.58, "RPBE": 1.42}}}], "structures": {"of": "Ni in place of Al, with one Al vacancy, at the boundary, relaxed in r²SCAN", "cell_A": [[8.4873, 4.8752, 0.0], [0.0, 9.7504, 0.0], [0.0, 0.0, 24.1337]], "boundary_at_z_A": 12.07, "symbols": "Cu Cu Cu Cu Cu Cu Cu Cu Cu Cu Cu Al Al Al Al Al Al Al Al Al Al Al Al Al Al Al Cu Cu Cu Cu Cu Cu Cu Cu Cu Cu Cu Cu Cu Cu Cu Cu Cu Cu Cu Cu Cu Cu Cu Cu Cu Cu Cu Cu Cu Cu Cu Cu Cu Cu Cu Al Al Al Al Al Al Al Al Al Al Al Al Al Al Al Al Al Al Al Al Al Al Al Al Al Al Al Al Al Al Al Al Al Al Al Al Al Al Al Al Al Al Al Al Al Al Al Al Al Al Al Al Al Al Al Al Al Al Al Al Al Al Al Al Al Al Al Al Al Al Al Al Al Al Al Ni", "lowest_form_A": [[2.21, 10.49, 0.03], [5.4, 8.66, 0.21], [7.33, 7.24, 1.54], [7.44, 12.09, 1.56], [3.24, 7.19, 1.64], [3.24, 2.31, 1.65], [5.28, 12.27, 22.18], [5.28, 7.36, 22.19], [1.08, 7.25, 22.24], [1.07, 2.35, 22.29], [2.49, 5.52, 24.07], [5.26, 6.21, 0.24], [5.37, 11.35, 0.3], [1.02, 3.48, 0.87], [1.04, 8.43, 1.06], [6.68, 4.68, 1.79], [3.84, 9.62, 1.83], [6.82, 9.65, 1.85], [3.94, 4.65, 1.85], [4.6, 9.84, 22.17], [7.44, 8.48, 22.81], [7.35, 13.24, 23.09], [3.24, 3.05, 23.46], [3.14, 7.98, 23.46], [8.26, 5.86, 23.91], [8.46, 10.73, 23.94], [7.45, 6.04, 3.77], [7.49, 10.92, 3.82], [3.23, 6.01, 3.82], [3.22, 10.9, 3.85], [7.49, 4.84, 5.88], [7.48, 9.71, 5.91], [3.23, 9.71, 5.93], [3.22, 4.83, 5.93], [7.5, 13.41, 7.99], [7.47, 8.52, 8.01], [3.24, 8.55, 8.03], [3.21, 3.65, 8.02], [3.23, 2.5, 10.16], [3.25, 7.32, 10.11], [7.48, 7.3, 10.18], [7.51, 12.21, 10.16], [8.37, 8.92, 11.87], [5.46, 3.28, 11.31], [3.26, 6.24, 12.47], [1.01, 7.49, 13.56], [1.06, 2.56, 13.55], [5.3, 7.32, 13.69], [5.19, 12.18, 13.6], [1.0, 8.59, 15.84], [1.03, 3.76, 15.77], [5.23, 8.6, 15.78], [5.2, 3.73, 15.75], [1.0, 9.8, 17.91], [1.01, 4.92, 17.9], [5.23, 4.91, 17.91], [5.25, 9.8, 17.92], [1.0, 1.24, 20.01], [1.0, 6.11, 20.0], [5.25, 6.14, 20.02], [5.24, 11.0, 20.05], [1.13, 5.89, 2.41], [1.08, 1.11, 2.42], [5.35, 12.13, 3.09], [5.32, 7.29, 3.11], [8.25, 13.33, 3.79], [8.24, 8.43, 3.81], [2.42, 3.54, 3.84], [2.44, 8.41, 3.84], [5.35, 4.74, 4.49], [5.35, 9.62, 4.5], [1.1, 1.23, 5.25], [1.11, 6.1, 5.26], [6.71, 7.27, 5.91], [6.71, 12.16, 5.92], [3.99, 7.27, 5.93], [3.99, 2.4, 5.94], [1.12, 8.46, 6.59], [1.1, 3.58, 6.61], [5.36, 4.88, 7.31], [5.37, 9.83, 7.36], [8.23, 10.98, 8.02], [8.27, 6.11, 8.01], [2.48, 10.98, 8.04], [2.44, 6.11, 8.02], [5.36, 7.25, 8.65], [5.37, 12.2, 8.77], [1.11, 8.66, 9.44], [1.09, 3.78, 9.49], [6.78, 9.82, 10.06], [6.64, 4.98, 9.94], [4.05, 9.94, 10.13], [3.94, 4.96, 10.09], [1.14, 6.16, 10.94], [1.17, 1.32, 10.99], [5.35, 7.87, 11.37], [-0.33, 8.83, 11.96], [3.11, 3.63, 12.33], [4.75, 9.74, 13.58], [2.58, -1.1, 11.98], [7.26, 11.12, 12.61], [7.43, 6.47, 12.64], [1.66, 9.98, 13.95], [5.26, 4.91, 13.38], [1.37, 5.08, 13.67], [7.38, 8.71, 14.35], [7.37, 13.28, 14.55], [3.13, 2.44, 15.03], [3.12, 7.33, 15.0], [0.18, 1.38, 15.87], [0.22, 6.2, 15.85], [5.99, 11.04, 15.79], [5.99, 6.16, 15.83], [3.12, 9.89, 16.49], [3.12, 5.03, 16.47], [7.35, 13.41, 17.3], [7.37, 8.55, 17.21], [1.77, 7.36, 17.91], [1.77, 2.48, 17.9], [4.5, 7.36, 17.91], [4.5, 12.24, 17.91], [7.36, 6.2, 18.55], [7.37, 11.05, 18.57], [3.12, 9.73, 19.32], [3.13, 4.85, 19.33], [0.2, 3.62, 19.96], [0.21, 8.5, 19.99], [6.02, 3.67, 20.02], [6.01, 8.56, 20.04], [3.13, 7.39, 20.67], [3.13, 2.5, 20.68], [7.37, 5.95, 21.36], [7.39, 10.94, 21.38], [1.72, 4.75, 21.9], [1.75, 9.66, 21.92], [4.55, 4.92, 22.07], [3.16, 11.0, 12.39]], "top_of_the_easiest_route_A": [[2.21, 10.49, 0.03], [5.4, 8.66, 0.21], [7.33, 7.24, 1.54], [7.44, 12.09, 1.56], [3.24, 7.19, 1.64], [3.24, 2.31, 1.65], [5.28, 12.27, 22.18], [5.28, 7.36, 22.19], [1.08, 7.25, 22.24], [1.07, 2.35, 22.29], [2.49, 5.52, 24.07], [5.26, 6.21, 0.24], [5.37, 11.35, 0.3], [1.02, 3.48, 0.87], [1.04, 8.43, 1.06], [6.68, 4.68, 1.79], [3.84, 9.62, 1.83], [6.82, 9.65, 1.85], [3.94, 4.65, 1.85], [4.6, 9.84, 22.17], [7.44, 8.48, 22.81], [7.35, 13.24, 23.09], [3.24, 3.05, 23.46], [3.14, 7.98, 23.46], [8.26, 5.86, 23.91], [8.46, 10.73, 23.94], [7.43, 6.05, 3.76], [7.47, 10.93, 3.82], [3.21, 6.01, 3.82], [3.21, 10.9, 3.85], [7.45, 4.87, 5.87], [7.44, 9.74, 5.92], [3.21, 9.73, 5.95], [3.2, 4.83, 5.92], [7.44, 13.47, 7.98], [7.43, 8.55, 8.03], [3.23, 8.54, 8.01], [3.21, 3.66, 8.03], [3.17, 2.53, 10.15], [3.04, 7.27, 10.02], [7.36, 7.46, 10.32], [7.48, 12.33, 10.16], [6.49, 9.11, 12.29], [5.45, 3.47, 11.38], [3.19, 6.36, 12.4], [1.01, 7.36, 13.58], [1.13, 2.56, 13.67], [5.34, 7.39, 13.67], [5.24, 12.24, 13.65], [1.08, 8.61, 15.72], [1.06, 3.74, 15.86], [5.31, 8.56, 15.9], [5.28, 3.77, 15.78], [1.04, 9.79, 17.86], [1.04, 4.93, 17.93], [5.29, 4.92, 17.92], [5.27, 9.81, 17.96], [1.03, 1.23, 19.98], [1.02, 6.12, 20.01], [5.28, 6.14, 20.03], [5.26, 11.01, 20.06], [1.12, 5.89, 2.41], [1.08, 1.12, 2.42], [5.34, 12.13, 3.09], [5.31, 7.3, 3.1], [8.24, 13.34, 3.79], [8.23, 8.44, 3.82], [2.41, 3.54, 3.83], [2.43, 8.42, 3.84], [5.33, 4.75, 4.49], [5.33, 9.62, 4.5], [1.08, 1.25, 5.24], [1.09, 6.11, 5.25], [6.69, 7.3, 5.92], [6.67, 12.19, 5.9], [3.97, 7.28, 5.91], [3.95, 2.41, 5.93], [1.08, 8.48, 6.54], [1.07, 3.58, 6.57], [5.33, 4.96, 7.33], [5.33, 9.87, 7.37], [8.21, 11.06, 7.98], [8.23, 6.18, 7.99], [2.48, 10.96, 8.14], [2.4, 6.1, 7.95], [5.3, 7.29, 8.76], [5.34, 12.22, 8.81], [1.08, 8.74, 9.28], [1.07, 3.86, 9.35], [6.78, 9.92, 9.99], [6.69, 5.08, 10.03], [3.92, 5.01, 10.16], [1.08, 6.28, 10.92], [1.06, 1.58, 11.04], [4.57, 8.18, 11.44], [0.17, 8.88, 11.81], [0.31, 4.01, 11.9], [4.64, 10.86, 11.46], [3.13, 3.36, 12.41], [7.32, 11.38, 12.6], [7.42, 6.34, 12.82], [1.97, 9.89, 13.54], [4.95, 4.99, 13.55], [1.88, 5.08, 13.99], [4.62, 9.8, 13.91], [7.45, 8.72, 14.52], [7.43, 13.56, 14.36], [3.19, 2.47, 15.13], [3.18, 7.39, 14.95], [0.34, 1.29, 15.72], [0.22, 6.22, 15.84], [6.04, 11.09, 15.87], [6.11, 6.19, 15.83], [3.17, 9.85, 16.48], [3.18, 5.08, 16.51], [7.42, 13.42, 17.2], [7.41, 8.54, 17.31], [1.79, 7.36, 17.88], [1.81, 2.48, 17.91], [4.51, 7.36, 17.95], [4.52, 12.26, 17.91], [7.41, 6.17, 18.55], [7.4, 11.07, 18.57], [3.14, 9.72, 19.33], [3.16, 4.85, 19.34], [0.22, 3.61, 19.98], [0.24, 8.5, 19.96], [6.05, 3.67, 20.02], [6.04, 8.56, 20.06], [3.15, 7.38, 20.68], [3.14, 2.5, 20.68], [7.4, 5.94, 21.35], [7.4, 10.93, 21.38], [1.73, 4.75, 21.91], [1.75, 9.66, 21.92], [4.56, 4.92, 22.06], [2.55, 9.6, 10.99]]}, "notes_on_the_results": {"doubts": ["For Ni in place of Al, with one Al vacancy, at the boundary: its lowest form has an atom on another element's site, and might come apart. Such forms weren't sought systematically, so other cells may have one that was missed. In r²SCAN, at the relaxations' settings, it lies 0.55 eV under the lowest relaxed form with none, from which its barriers would be that much lower.", "For Ni in place of Al, with one Al vacancy, at the boundary: its route along [1-10] passes a form with an atom on another element's site, and such routes weren't sought systematically.", "For Ni in place of Al, with one Al vacancy, at the boundary: its route along [11-1] passes a form with an atom on another element's site, and such routes weren't sought systematically."]}, "run_times": ["search for forms and paths on the learned potential PET-MAD (137 atoms): 6,221 s on 16 vCPUs (Intel Xeon).", "r²SCAN relaxations of forms, paths and saddles in the DFT code, 26 runs (137 atoms): 10 to 152 s each on one H100.", "force constants on the learned potential PET-MAD, from which DFT's optimiser starts, 21 runs (137 atoms): 43 to 343 s each on 8 vCPUs (AMD EPYC, Intel Xeon).", "search for forms and paths on the learned potential PET-MAD, 17 runs (95 to 137 atoms): 3 to 965 s each on 8 vCPUs (AMD EPYC, Intel Xeon).", "r²SCAN single point, with a search for lower electronic states, in the DFT code, 11 runs (95 to 137 atoms): 18 to 34 s each on one H100.", "PBEsol stresses of the perfect crystal, for its lattice, in the DFT code (6 atoms): 51 s on 16 vCPUs (AMD EPYC).", "PBEsol single point, with a search for lower electronic states, in the DFT code, 5 runs (95 to 137 atoms): 14 to 21 s each on one H100.", "RPBE stresses of the perfect crystal, for its lattice, in the DFT code (6 atoms): 49 s on 16 vCPUs (AMD EPYC).", "RPBE single point, with a search for lower electronic states, in the DFT code, 6 runs (95 to 138 atoms): 15 to 20 s each on one H100.", "r²SCAN single point, with a search for lower electronic states, in the DFT code (138 atoms): 495 s on 16 vCPUs (Intel Xeon 6975P-C).", "PBEsol single point, with a search for lower electronic states, in the DFT code (138 atoms): 15 s on one H200.", "r²SCAN relaxations of forms, paths and saddles in the DFT code, 10 runs (95 atoms): 263 to 2,550 s each on 8 vCPUs (AMD EPYC 9755).", "r²SCAN single point, with a search for lower electronic states, in the DFT code (96 atoms): 284 s on 8 vCPUs (AMD EPYC).", "PBEsol single point, with a search for lower electronic states, in the DFT code (96 atoms): 120 s on 8 vCPUs (AMD EPYC).", "RPBE single point, with a search for lower electronic states, in the DFT code (96 atoms): 129 s on 8 vCPUs (AMD EPYC)."]}